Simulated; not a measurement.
{"formula": "Ba(SH)2", "space_group": "P-3m1", "property": "Bader charges", "method": {"name": "r²SCAN+rVV10, with Bader's analysis of the density", "program": "our DFT code", "known_error": "In our tests on over 100 crystals, our DFT code's and VASP's mean charges of an element differed by 0.01 e in the median, and by about 0.3 e at most, in perchlorates, where our DFT code's match a calculation with all the electrons."}, "notes": ["A Bader charge is not an oxidation state: in a salt it's usually smaller, and in an alloy it also counts how the atoms share the space.", "Our own script averages the atoms' charges, and gives any maximum of the density on a bond between two like atoms of a non-metal or metalloid to those atoms.", "The remaining notes are on the crystal's structure and ground state.", "The gap in r²SCAN+rVV10 is typically 20 to 30% too narrow, by our tests."], "structure": {"cell": {"a": 4.946, "c": 5.799}, "sites": [["Ba", "1a", 0, 0, 0], ["H", "2d", "1/3", "2/3", 0.4728], ["S", "2d", "1/3", "2/3", 0.2412]], "relaxed_in": "r²SCAN+rVV10", "starting_structure": "a calculated one, made by putting other elements into a structure from the Materials Project or the Crystallography Open Database and relaxing it with the learned potential PET-OMat"}, "values": {"mean_charges_e": {"Ba": 1.55, "H": -0.03, "S": -0.75}, "mean_basin_volumes_Å3": {"Ba": 29.2, "H": 8.1, "S": 37.5}}, "ground_state": {"method": "r²SCAN+rVV10", "program": "our DFT code", "energy_above_hull_meV_per_atom": 71, "magnetic_order": "none"}, "notes_on_the_results": {"notes": ["The basins leave out 2% of the cell, where the density is under 0.001 electrons per bohr³.", "The remaining notes are on the crystal's structure and ground state.", "The crystal lies 71 meV per atom above another structure of this formula, one from our own calculations in space group P2_1/c."]}, "run_times": {"this_property": ["Our DFT code, r²SCAN+rVV10 single point with Bader charges (5 atoms, 448 k-points): 11 s on 4 vCPUs (Intel Xeon)."]}}